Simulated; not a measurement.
{"formula": "Zr2IrPd", "space_group": "P2_1/m", "property": "Mössbauer parameters", "of": {"nucleus": "193Ir"}, "method": {"name": "r²SCAN", "program": "dft", "known_error": "These runs use's own PAW data, which differ from the ground state's."}, "notes": ["Spin–orbit coupling is left out, which can move the gradients at and beside Ir. In our tests it moved some heavy elements' by next to nothing, and Bi's in Bi₂Se₃ by over half."], "values": {"sites": {"Ir": {"isomer_shift_mm_per_s": 2.32, "quadrupole_splitting_mm_per_s": 3.69, "Vzz_1e21_V_per_m2": 23.7, "asymmetry": 0.28, "Vzz_axis": "along c"}}}, "structure": {"cell": {"a": 5.459, "b": 4.34, "c": 6.687, "beta": 109.41}, "sites": [["Zr", "2e", 0.2096, 0.25, 0.4304], ["Zr", "2e", 0.229, 0.25, 0.9225], ["Ir", "2e", 0.678, 0.25, 0.2958], ["Pd", "2e", 0.6898, 0.25, 0.7962]], "relaxed_in": "r²SCAN", "starting_structure": "a guess, made by putting other elements into another crystal's structure, and relaxing or resizing it with learned potentials"}, "ground_state": {"method": "r²SCAN", "program": "dft", "energy_above_hull_meV_per_atom": 0, "magnetic_order": "none"}, "notes_on_the_results": {"notes": ["The parameters are for atoms at rest. Velocities are for the γ ray of 73 keV. The splitting has the sign of eQVzz, for the ground level's tabulated quadrupole moment Q of +751 mb (Stone, IAEA, INDC(NDS)-0833, 2021).", "By Löwdin's projections in the DFT code, Ir's d orbitals hold 8.04 electrons, and dxy + dx²−y² − (dxz + dyz)/2 − dz² is −0.04, with z along the axis of Vzz. These counts move charge from anions to cations, so they compare only between sites with like neighbours, and to about 0.03 electron. A positive imbalance makes Vzz more positive, but uneven p orbitals, which aren't counted, often outweigh it.", "The isomer shift is against Ir metal, from the density at the nucleus by a straight line that is fitted to the measured shifts of 7 sites. So few sites make the known error itself unsure, and five of them are complex ions, which we calculated in salts of our own choice."]}, "run_times": {"this_property": ["r²SCAN single point with electric field gradients (8 atoms, 2,496 k-points): 57 s on 16 vCPUs (Intel Xeon).", "r²SCAN single point with electric field gradients on a coarser k-mesh as a check (8 atoms, 1,260 k-points): 79 s on 4 vCPUs (Intel Xeon).", "r²SCAN single point (8 atoms, 560 k-points): 15 s on 16 vCPUs (AMD EPYC).", "Together these used 24 vCPU-minutes."]}}